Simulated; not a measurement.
{"formula": "Ca2Ag2Zn15", "space_group": "R-3m", "property": "electric field gradients and quadrupole couplings", "method": {"name": "r²SCAN", "program": "dft", "known_error": "In our tests on 74 crystals, 83 quadrupole couplings of various elements lay typically 10% from the measured ones, and within 25% four times in five, though small ones can be far off."}, "notes": ["The gradients are for atoms at rest. Vzz is the tensor's principal value of largest size. A coupling is the size of eQVzz/h, for the isotope's tabulated quadrupole moment Q (Stone, IAEA, INDC(NDS)-0833, 2021). A site's number counts its element's sites in the structure's order."], "caution": "Some of these results are doubtful; see the notes after them.", "structure": {"cell": {"a": 9.049, "c": 12.969}, "sites": [["Ca", "6c", 0, 0, 0.3435], ["Ag", "6c", 0, 0, 0.1079], ["Zn", "9d", 0.5, 0, 0.5], ["Zn", "18f", 0.2969, 0, 0], ["Zn", "18h", 0.1629, 0.8371, 0.4881]], "relaxed_in": "r²SCAN", "starting_structure": "a calculated one from the Alexandria database"}, "values": {"sites": {"Ca": {"Vzz_1e21_V_per_m2": -0.05, "asymmetry": 0.0, "isotope": "43Ca", "quadrupole_coupling_size_MHz": 0.047, "highest_NQR_line_MHz": 0.01}, "Ag": {"Vzz_1e21_V_per_m2": 5.76, "asymmetry": 0.0}, "Zn1": {"Vzz_1e21_V_per_m2": -1.46, "asymmetry": 0.86, "Vzz_axis": "at 32° to its shortest bond (to Zn)", "isotope": "67Zn", "quadrupole_coupling_size_MHz": 4.3, "highest_NQR_line_MHz": 1.16}, "Zn2": {"Vzz_1e21_V_per_m2": 2.82, "asymmetry": 0.54, "Vzz_axis": "at right angles to c", "isotope": "67Zn", "quadrupole_coupling_size_MHz": 8.33, "highest_NQR_line_MHz": 2.38}, "Zn3": {"Vzz_1e21_V_per_m2": -1.11, "asymmetry": 0.48, "Vzz_axis": "at right angles to c", "isotope": "67Zn", "quadrupole_coupling_size_MHz": 3.27, "highest_NQR_line_MHz": 0.943}}}, "ground_state": {"method": "r²SCAN", "program": "dft", "energy_above_hull_meV_per_atom": 8, "magnetic_order": "none"}, "notes_on_the_results": {"notes": ["At Zn1, a coarser mesh of k-points changes the gradient by 10%.", "At Zn3, a coarser mesh of k-points changes the gradient by 16%.", "At Ca and Ag, a coarser mesh of k-points may change the gradient by up to a quarter, or by 0.04 × 10²¹ V/m² where it is small.", "Where the asymmetry is near 1, Vzz's sign and axis say little."]}, "run_times": {"this_property": ["r²SCAN single point with electric field gradients, 2 runs (19 atoms): 21 s (400 k-points) and 27 s (720 k-points) on 16 vCPUs."]}}